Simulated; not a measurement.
{"formula": "Y2Pt4Ge3Sb", "space_group": "P-4m2", "property": "Mössbauer parameters", "of": {"nucleus": "121Sb"}, "method": {"name": "r²SCAN", "program": "dft", "known_error": "In our tests its isomer shifts missed 16 measured ones by 0.5 mm/s on average, and its quadrupole couplings missed 83 measured ones of various elements, three of them Sb's, by 10% in the median."}, "notes": ["The parameters are for atoms at rest. Velocities are for the γ ray of 37.13 keV. The coupling is eQVzz, for the ground level's tabulated quadrupole moment Q of −543 mb (Stone, IAEA, INDC(NDS)-0833, 2021).", "The isomer shift is against InSb, from the density at the nucleus by a straight line that is fitted to the measured shifts of 16 sites. In our tests that line put InSb itself at +0.47 mm/s, and not at zero. How well it ranks similar crystals hasn't been tested.", "Spin–orbit coupling is left out, which can move the gradients at and beside Pt and Sb. In our tests it moved some heavy elements' by next to nothing, and Bi's in Bi₂Se₃ by over half."], "values": {"sites": {"Sb": {"isomer_shift_mm_per_s": 0.35, "quadrupole_coupling_mm_per_s": 4.31, "Vzz_1e21_V_per_m2": -9.82, "asymmetry": 0, "Vzz_axis": "along c"}}}, "structure": {"cell": {"a": 4.181, "c": 11.008}, "sites": [["Y", "2g", 0, 0.5, 0.2273], ["Pt", "1a", 0, 0, 0], ["Pt", "1b", 0.5, 0.5, 0], ["Pt", "2g", 0, 0.5, 0.6504], ["Ge", "1c", 0.5, 0.5, 0.5], ["Ge", "2g", 0, 0.5, 0.8685], ["Sb", "1d", 0, 0, 0.5]], "relaxed_in": "r²SCAN", "starting_structure": "a calculated one from the Alexandria database"}, "ground_state": {"method": "r²SCAN", "program": "dft", "energy_above_hull_meV_per_atom": 101, "magnetic_order": "none"}, "notes_on_the_results": {"notes": ["By Löwdin's projections, Sb's valence shell holds 1.58 s and 3.31 p electrons, of which the p orbital along the axis of Vzz holds 1.23 electrons, and the two across it 1.04 each on average. These counts move charge from anions to cations, so they compare only between sites with like neighbours, and to about 0.03 electron. In our tests an imbalance of under 0.2 electron followed the gradient poorly. In a few test crystals an s electron was worth about −19 mm/s of shift, and a p electron +1."]}, "run_times": {"this_property": ["r²SCAN single point with electric field gradients (10 atoms, 1,960 k-points): 15 s on 16 vCPUs (AMD EPYC).", "r²SCAN single point with electric field gradients (10 atoms, 968 k-points): 36 s on 4 vCPUs (AMD EPYC).", "r²SCAN single point (10 atoms, 432 k-points): 61 s on 4 vCPUs (Intel Xeon).", "Together these used 10 vCPU-minutes."]}}